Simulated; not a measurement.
{"formula": "Ta3W", "space_group": "Immm", "property": "electron–phonon coupling and superconductivity", "method": {"name": "Harmonic phonons and their coupling to the electrons by linear response in PBEsol, with spin–orbit coupling, and then the isotropic Eliashberg equations, with an assumed μ* of 0.13, the conventional value (arXiv:cond-mat/9604124), which we take at the phonons' root mean square energy", "program": "dft", "known_error": "In our tests on 11 heavy superconductors it gave 0.4 to 3.4 times the measured transition temperatures, and typically 0.8 times."}, "notes": ["The mesh of phonons stands for a supercell 11 Å wide. The electrons' smearing of 0.4 eV, with which the phonons were calculated, can hide a weak charge-density wave. For the sums over the Fermi surface, the phonons and their coupling were interpolated onto a much denser mesh.", "Our own script gets the gap at 0 K, which is Δ and not 2Δ, from the isotropic transition by Mitrović's fit, the coherence length from that gap, and the penetration depth from λ and the plasma energy, as means over directions for a crystal without defects.", "It's in PBEsol since the DFT code's linear response in r²SCAN doesn't take spin–orbit coupling."], "caution": "Some of these results are doubtful; see the notes after them.", "structure": {"cell": {"a": 3.258, "b": 4.622, "c": 9.263}, "sites": [["Ta", "2a", 0, 0, 0], ["Ta", "4j", 0.5, 0, 0.2593], ["W", "2c", 0.5, 0.5, 0]], "relaxed_in": "r²SCAN", "starting_structure": "a calculated one from the Alexandria database"}, "values": {"electron_phonon_coupling_lambda": 0.52, "lambda_by_the_element_that_moves": {"Ta": 0.4, "W": 0.12}, "three_lowest_branches_share_of_lambda_percent": 36, "most_strongly_coupled_share_of_the_zone_that_gives_half_of_lambda_percent": 44, "superconducting_temperature_K": 1.3, "superconducting_temperature_at_other_mu_star_K": {"0.10": 2.2, "0.16": 0.71}, "superconducting_temperature_anisotropic_K": 1.5, "superconducting_temperature_by_mcmillans_formula_K": 1.5, "superconducting_temperature_by_allen_and_dynes_formula_K": 1.5, "superconducting_gap_meV": 0.2, "gap_spread_percent": 45, "london_penetration_depth_nm": 36, "coherence_length_nm": 390, "sommerfeld_coefficient_with_phonon_enhancement_mJ_per_K2_per_mol_of_formula_units": 13, "states_of_both_spins_at_fermi_level_per_eV_per_atom": 0.93, "plasma_energy_eV": 6.8, "root_mean_square_fermi_speed_1e6_m_per_s": 0.57, "coupling_weighted_logarithmic_mean_phonon_energy_meV": 15, "coupling_weighted_root_mean_square_phonon_energy_meV": 16, "lambda_times_mean_square_phonon_energy_meV2": 140, "phonon_energy_below_which_half_of_lambda_lies_meV": 16, "highest_phonon_energy_meV": 24}, "ground_state": {"method": "r²SCAN", "program": "dft", "energy_above_hull_meV_per_atom": 0, "magnetic_order": "none"}, "notes_on_the_results": {"notes": ["The values aren't for the structure given, but for the one to which it relaxes again in PBEsol without spin–orbit coupling, where its volume is 2.0% smaller.", "The anisotropic transition temperature is from equations that let the gap vary over the Fermi surface, and follow the density of states away from the Fermi level. At a quarter of that temperature, the middle 90% of the states at the Fermi level have gaps of 0.16 to 0.26 meV, a spread of 45% of their mean.", "With an eighth of the points on the mesh for the Fermi surface, λ comes out 2% lower, and the transition 0.1 K lower. The full mesh's density of states is within 3% of the converged one. The phonons' own mesh wasn't refined. At q = (0, 0.5, 0.5) and q = (0.5, 0, 0.5) in the reciprocal axes of the cell that is given, where a distortion would double the primitive cell, the phonons are merely interpolated, so an instability there could be missed."]}, "run_times": {"this_property": ["PBEsol single point (4 atoms, 128 k-points): 4 s on 4 vCPUs (AMD EPYC).", "PBEsol relaxation (4 atoms, 540 k-points, 6 steps): 16 s on 4 vCPUs (AMD EPYC).", "PBEsol relaxation (4 atoms, 3,000 k-points, 6 steps): 9 s on 16 vCPUs (AMD EPYC).", "PBEsol+SOC DFPT electron–phonon coupling with its ground state, Boltzmann resistivity and Eliashberg equations (4 atoms, 432 k-points, 16-point q-mesh, 8,192-point fine k- and q-mesh): 54 min on 60 vCPUs (AMD EPYC).", "Together these used 54 vCPU-hours."]}}